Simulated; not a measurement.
{"formula": "TiTa2Rh", "space_group": "P4mm", "property": "optical response and colour of a metal", "method": {"name": "r²SCAN", "program": "dft", "known_error": "In our tests on 21 metals, its reflectance near 633 nm missed the measured one by 4 percentage points in the median, but by 19 to 28 in copper, TiN and AuAl₂, and in an earlier test by 38 in VN."}, "notes": ["The spectrum is that of independent particles, without local fields or spin–orbit coupling. The free electrons' damping isn't calculated, but taken as 0.1 eV. The transitions between bands are smeared by 0.1 eV, and their lifetimes, which would smooth peaks and dips, are left out.", "A reflectance is a flat surface's at normal incidence, and the colour is that of its mirror reflection in daylight. They and ε are means over polarisations. The film is free-standing and has that mean ε, and the sunlight is AM1.5G. The sphere is far smaller than the wavelength, and a value for a range is a mean over photon energy. The dip is the lowest clear local minimum from 390 to 750 nm, and its place is only rough.", "The lowest plasmon is taken as the first energy at which ε₁ rises through zero with an ε₂ under 2, or under 5 if that zero is sharp. The strongest peak of energy loss can lie far higher. Over 8 eV ε₁ often grazes zero, so the plasmon can be many eV wide, and another zero could have counted. Its energy hasn't been tested against measurement."], "values": {"unscreened_plasma_energy_of_free_electrons_eV": 5.21, "least_unscreened_plasma_energy_over_polarisations_eV": 3.63, "polarisation_of_plasmon_and_onset": "across c", "lowest_plasmon_eV": 16.43, "interband_onset_eV": null, "reflectance_percent": {"450 nm": 47, "550 nm": 56, "633 nm": 64, "650 nm": 64}, "permittivity_at_633_nm": {"ε1": -7.9, "ε2": 24}, "dip_in_reflectance": {"wavelength_nm": 390, "reflectance_percent": 46}, "interband_ε2": {"0.5 eV": 83, "0.75 eV": 64, "1 eV": 55, "1.25 eV": 42, "1.5 eV": 31, "2 eV": 22, "3 eV": 16, "5 eV": 11}, "plasmonic_quality_−ε1/ε2_at_633_nm": 0.33, "colour_CIELAB": {"L*": 80, "a*": 3, "b*": 9, "C*": 10}, "sunlight_absorbed_by_an_opaque_piece_percent": 36, "daylight_through_a_10_nm_film_percent": 24, "width_of_hyperbolic_range_eV": 0.0, "absorption_of_a_small_sphere_in_water_um2_per_um3": {"400 to 700 nm": 14, "700 to 1350 nm": 3.6}, "mean_interband_ε2_from_800_to_2500_nm": 54}, "structure": {"cell": {"a": 3.176, "c": 6.519}, "sites": [["Ti", "1a", 0, 0, 0], ["Ta", "1a", 0, 0, 0.4847], ["Ta", "1b", 0.5, 0.5, 0.7478], ["Rh", "1b", 0.5, 0.5, 0.2427]], "relaxed_in": "r²SCAN", "starting_structure": "a calculated one from the Alexandria database"}, "ground_state": {"method": "r²SCAN", "program": "dft", "energy_above_hull_meV_per_atom": 55, "magnetic_order": "none"}, "notes_on_the_results": {"notes": ["The free electrons' plasma energy is 5.21 eV (5.8 across c and 3.6 along c). The plasmon is given for light polarised across c, where the crystal conducts best. That polarisation's ε₁ first rises through zero at 2.67 eV, but with an ε₂ of 14 that is too damped to count as a plasmon. The lowest zero that is sharp, or has little loss, is the plasmon at 16.43 eV.", "Up to 8 eV, the mean ε₂ of the transitions between bands has a local peak of 19 at 3.7 eV. For light polarised across c, the ε₂ of the transitions between bands is already over 1 at 0.3 eV, the lowest energy that is looked at, so no onset is given. A clear window, in which it stays under 1 just above the plasmon, is looked for only where the plasmon lies under 5 eV.", "At 633 nm, depending on the polarisation, it reflects 66% across c and 60% along c, a contrast of 6 points.", "The absorption of a small sphere of it in water has no strong, clear peak between 0.5 and 5 eV, but rises to 47 μm² per μm³ by 5 eV. The sphere's plasmon needs ε₁ near −3.5 and a small ε₂.", "From 0.42 eV to 0.89 eV, ε₁ is negative for one polarisation and positive for another, and that is the widest of several such stretches. But to count as hyperbolic it has to be larger in size than ε₂ in both, and no such range is 0.05 eV wide. Within that stretch it comes nearest at 0.57 eV, where ε is −67 + 99i across c and 11 + 82i along c."]}, "run_times": {"this_property": ["r²SCAN single point with independent-particle optics (4 atoms, 968 k-points, 484-point k-mesh for the optics, 70 bands, k·p interpolation between the k-points): 46 s on 4 vCPUs (AMD EPYC)."]}}